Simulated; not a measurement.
{"material": "amorphous As₃₈Se₆₂", "family": "selector and phase-change alloys", "design": {"base": "Se", "second": "As", "second_percent": 38, "third": null, "third_percent": 0, "fourth": null, "fourth_percent": 0}, "nominal_atomic_percent": {"As": 38.0, "Se": 62.0}, "method": "One cell of this glass, which learned potentials quenched from the melt and DFT then relaxed. One cell's values scatter about the glass's. The melts were cooled under a load, which was chosen to bring six trial glasses near their measured densities. So fast a quench leaves more disorder than a real glass has, and the composition may really crystallise or unmix. VASP then calculated the cells in r²SCAN+rVV10 at one k-point, without spin. A cell counts as relaxed if no force is over 0.15 eV/Å. A learned potential proposes how the ions follow a strain or a field, and directions in which it slides are pinned. That can leave one cell's modulus a fifth too high. The moduli are Voigt's averages, an upper bound. Neighbours are counted within 0.4 Å of the sum of their covalent radii but not across four-membered rings, and their means are over the atoms. The mean bond length averages each kind of bond's median. The formation energy is from the elements' crystals and molecules, whose runs had their own cutoff and k-meshes, with no correction. The electrons' responses are plain r²SCAN's. The spectrum is of independent electrons on a finer mesh, with the empty bands raised by HSE06's shift. Tauc's line is fitted where α is 100,000 to 400,000 per cm. The index is at 1550 nm, from that spectrum alone. The index leaves out the defects' absorption, below the Tauc gap or under 0.25 eV in r²SCAN. A nearly gapless cell's index can be a fifth from the others'.", "check_against_measurements": {"summary": "Against measurements on chalcogenide films and glasses, this method's mean error, and its root-mean-square error in a change, were: density 3% low and 4% (32 cases, and 1 with no value); Young's modulus 14% low and 20% (32 cases); index 7% high and 11% (18 cases); dielectric constant κ 4% high and 24% (8 cases, and 2 with no value); Tauc gap 22% low and 29% (27 cases). Over amorphous materials of all sorts, they were 1% high and 2% for 50 bond lengths, and 1% high and 13% for 53 coordination numbers. Between like materials the Tauc gap did no better than predicting no change. There were too few cases to judge dielectric constant κ. No formation energy or thermal conductivity was compared.", "properties": {"density": {"bar": "met", "least_change_taken_as_resolved": "10%"}, "Young's modulus": {"bar": "missed, with an error in a change of 20%, against a bar of 13% and 44% for predicting no change", "least_change_taken_as_resolved": "22%"}, "refractive index": {"bar": "missed, with an error in a change of 11%, against a bar of 3.5% and 22% for predicting no change", "least_change_taken_as_resolved": "13%"}, "mean bond length": {"bar": "missed, with an error in a change of 2.7% among films, against a bar of 2% and 22% for predicting no change", "least_change_taken_as_resolved": "4%"}, "mean coordination number": {"bar": "missed, with an error in a change of 13% (15% among films), against a bar of 10% and 69% for predicting no change", "least_change_taken_as_resolved": "17%"}}, "failed": {"Tauc gap, between like materials": "an error in a change of 29%, against a bar of 9% and 24% for predicting no change"}}, "atoms_in_the_cell": {"As": 38, "Se": 62}, "density_g_per_cm3": 4.439, "youngs_modulus_gpa": 14.437, "mean_coordination": 2.38, "mean_bond_length_angstrom": 2.43, "formation_energy_ev_per_atom": -0.027, "static_dielectric_constant": 11.216, "refractive_index": 2.879, "tauc_gap_ev": 1.535, "bulk_modulus_gpa": 13.817, "shear_modulus_gpa": 5.445, "electronic_dielectric_constant": 7.869, "hse06_gap_between_levels_at_gamma_ev": 1.692, "failures": [], "structure_from_the_learned_potential": {"cubic_cell_side_angstrom": 14.31, "positions_angstrom": {"As": [[13.094, 12.708, 9.954], [13.119, 6.032, 12.003], [5.704, 4.993, 3.099], [0.511, 7.222, 9.517], [0.002, 1.551, 10.294], [9.022, 2.032, 10.208], [10.4, 3.965, 5.959], [1.649, 11.99, 3.387], [4.289, 10.436, 9.409], [5.436, 13.207, 10.542], [2.334, 5.053, 12.667], [8.085, 12.409, 12.708], [9.552, 0.234, 7.094], [10.366, 7.575, 6.199], [1.476, 2.28, 6.997], [13.858, 11.131, 6.541], [12.661, 0.921, 5.152], [5.136, 0.282, 0.38], [7.754, 13.053, 6.334], [1.136, 2.749, 0.538], [11.158, 10.555, 1.707], [7.166, 7.377, 5.191], [12.195, 1.03, 1.896], [10.612, 9.711, 12.46], [2.979, 14.172, 3.099], [10.433, 11.373, 5.104], [8.847, 9.072, 9.373], [4.636, 5.865, 7.314], [12.44, 2.724, 13.072], [8.804, 4.099, 2.903], [4.333, 10.607, 1.389], [13.784, 9.479, 13.628], [4.086, 7.713, 10.125], [7.567, 10.273, 2.826], [7.094, 6.235, 10.888], [8.953, 1.546, 13.787], [4.836, 0.562, 7.418], [5.51, 3.868, 13.101]], "Se": [[10.715, 1.341, 3.779], [13.14, 0.383, 8.539], [12.387, 11.341, 13.012], [2.221, 1.868, 9.234], [4.144, 5.331, 9.715], [5.809, 8.081, 11.792], [6.005, 8.886, 1.479], [4.936, 6.873, 4.41], [5.435, 2.351, 9.038], [6.015, 2.572, 0.814], [0.549, 5.075, 14.301], [6.96, 9.785, 5.114], [0.501, 4.935, 4.85], [11.201, 4.515, 12.007], [11.008, 0.806, 12.668], [7.192, 3.956, 4.724], [2.966, 9.269, 14.207], [7.436, 1.392, 11.89], [7.646, 5.033, 12.914], [10.687, 5.246, 3.919], [7.572, 3.219, 8.659], [1.315, 10.968, 14.047], [12.184, 11.871, 3.547], [6.69, 7.123, 7.576], [9.629, 8.961, 2.77], [2.434, 2.603, 12.809], [0.145, 4.949, 10.331], [10.063, 10.888, 10.469], [5.708, 11.952, 12.619], [12.551, 2.986, 6.441], [11.206, 12.801, 6.977], [1.973, 8.13, 11.276], [7.62, 6.012, 2.016], [14.179, 1.344, 3.251], [6.548, 0.748, 5.782], [14.263, 8.754, 6.083], [0.275, 13.821, 11.53], [3.542, 1.835, 5.84], [2.751, 3.218, 2.346], [10.945, 5.68, 7.565], [1.475, 12.432, 5.763], [6.369, 11.571, 9.018], [2.955, 7.737, 7.217], [12.664, 7.859, 10.429], [1.55, 4.733, 6.95], [2.119, 5.301, 3.191], [9.349, 7.213, 10.848], [5.356, 13.763, 2.627], [8.759, 12.862, 4.168], [11.813, 3.271, 1.036], [3.182, 12.523, 9.972], [8.898, 14.103, 9.354], [10.76, 9.193, 7.895], [12.336, 8.206, 4.875], [2.642, 0.109, 0.72], [3.911, 9.868, 7.096], [3.302, 10.244, 3.533], [0.293, 11.09, 8.856], [12.826, 8.853, 1.475], [8.307, 13.74, 0.462], [8.624, 10.304, 13.732], [4.209, 5.626, 14.132]]}}, "structure_relaxed_by_dft": {"cubic_cell_side_angstrom": 14.255, "positions_angstrom": {"As": [[13.367, 12.543, 9.765], [12.921, 6.115, 11.905], [5.556, 4.906, 2.992], [0.678, 7.057, 9.568], [0.088, 1.405, 10.045], [9.0, 2.146, 10.303], [10.257, 3.859, 5.899], [1.692, 11.853, 3.401], [5.207, 10.602, 9.484], [4.868, 13.297, 11.247], [2.318, 4.972, 12.53], [8.149, 12.334, 12.704], [9.417, 0.17, 7.132], [10.227, 7.406, 6.147], [1.505, 2.563, 6.939], [13.779, 10.854, 6.525], [12.306, 0.675, 5.054], [5.013, 0.252, 0.376], [7.529, 12.844, 6.697], [1.055, 2.738, 0.497], [11.193, 10.499, 1.71], [7.098, 7.326, 4.975], [12.224, 1.162, 1.741], [10.694, 9.66, 12.27], [3.018, 14.074, 3.231], [10.248, 11.281, 5.132], [8.693, 9.088, 9.304], [4.326, 6.41, 7.094], [12.316, 2.821, 12.908], [8.7, 3.941, 2.788], [4.347, 10.556, 1.43], [13.834, 9.416, 13.602], [3.993, 8.035, 10.329], [7.681, 10.253, 2.704], [6.991, 6.173, 10.855], [8.779, 1.531, 13.722], [4.431, 0.664, 7.492], [5.459, 3.785, 13.045]], "Se": [[10.534, 1.159, 3.46], [13.857, 0.037, 8.13], [12.468, 11.25, 12.856], [2.212, 2.411, 9.259], [3.946, 5.802, 9.479], [5.83, 7.998, 11.921], [6.142, 8.937, 1.332], [4.856, 6.916, 4.195], [5.389, 2.267, 9.134], [5.984, 2.501, 0.821], [0.501, 5.067, 14.127], [7.01, 9.737, 4.965], [0.211, 5.002, 4.658], [11.028, 4.575, 11.822], [10.909, 0.86, 12.656], [7.048, 3.767, 4.573], [3.02, 9.13, 14.216], [7.327, 1.203, 11.783], [7.65, 4.857, 12.795], [10.573, 5.103, 3.848], [7.554, 2.789, 8.432], [1.439, 10.893, 14.0], [12.037, 11.83, 3.604], [6.606, 7.075, 7.369], [9.656, 8.835, 2.639], [2.431, 2.483, 12.785], [0.11, 4.855, 10.439], [9.991, 10.903, 10.361], [5.844, 11.645, 12.75], [12.263, 2.683, 6.462], [10.967, 12.531, 7.096], [1.869, 7.955, 11.544], [7.494, 5.86, 1.895], [13.994, 1.286, 3.386], [6.082, 0.296, 5.815], [14.173, 8.512, 5.954], [0.598, 13.692, 11.361], [3.684, 2.406, 5.948], [2.601, 3.236, 2.345], [10.951, 5.555, 7.486], [1.461, 12.155, 5.792], [6.356, 12.795, 9.364], [3.085, 8.621, 7.214], [12.72, 7.811, 10.129], [1.218, 4.972, 6.776], [1.925, 5.337, 3.1], [9.202, 7.21, 10.753], [5.374, 13.675, 2.602], [8.545, 12.898, 4.478], [11.791, 3.421, 0.941], [3.252, 11.731, 10.406], [10.026, 0.126, 9.468], [10.588, 9.064, 7.824], [12.16, 8.146, 4.818], [2.566, 0.133, 0.867], [4.576, 10.398, 7.153], [3.389, 10.149, 3.607], [0.388, 10.685, 8.793], [12.904, 8.824, 1.531], [8.295, 13.662, 0.529], [8.802, 10.214, 13.679], [4.198, 5.553, 14.07]]}}, "run_times": ["melt and quench on a learned NEP in LAMMPS, and an anneal on PET-MAD-S 1.6, 6 runs (100 atoms): 657 to 1,009 s each on 4 vCPUs (AMD EPYC, Intel Xeon).", "r²SCAN+rVV10 relaxation in VASP, 6 runs (100 atoms): 292 to 2,862 s each on 16 vCPUs (AMD EPYC, Intel Xeon).", "r²SCAN response to a field in VASP, 3 runs (100 atoms): 1,009 to 1,067 s each on 16 vCPUs (Intel Xeon).", "r²SCAN+rVV10 force constants in VASP, 3 runs (100 atoms): 443 to 638 s each on 16 vCPUs (AMD EPYC, Intel Xeon).", "r²SCAN+rVV10 elastic constants in VASP, 6 runs (100 atoms): 639 to 935 s each on 16 vCPUs (AMD EPYC, Intel Xeon).", "HSE06 levels in VASP, 4 runs (100 atoms): 150 to 204 s each on 16 vCPUs (Intel Xeon).", "r²SCAN optical spectrum in VASP, 4 runs (100 atoms): 371 to 1,327 s each on 16 vCPUs (AMD EPYC, Intel Xeon).", "r²SCAN response to a field in VASP, with no result: 55 s on 16 vCPUs (Intel Xeon)."]}